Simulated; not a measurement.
{"fragment": "cyclo[CH(Si)CHCHCHCH]", "formula": "SiC5H5", "face": "tetragonal MoSi₂(112)", "about": "Part of a network of reactions for the thermal atomic layer deposition of MoSi2 on itself. The slab was cut from the crystal at rev-vdW-DF2's lattice (a = 3.215, c = 7.867 Å), and is 8.3 Å thick, with its lowest 57% of atoms held and Si outermost. In rev-vdW-DF2 it had the lowest surface energy of 19 endings of 9 low-index faces that aren't polar, each in its smallest cell, at chemical potentials midway between those of the film's equilibria with its two neighbouring solids. In rev-vdW-DF2's tests of this slab with Cl, CO and an adatom, a finer k-mesh than the energies' moved an energy of adsorption by up to 0.02 eV (1.8%), a wider cell (where the site was the same) by 0.03 eV (2.3%), and more held layers by 0.09 eV (7.4%), where the percentages are of those energies' mean size. Its outer atoms shift off their symmetric places, in patterns that lie within 0.02 eV a cell of one another. The film is taken to be this form of the crystal, though it may grow in another, or be amorphous.", "method": "Plane-wave PAW DFT. rev-vdW-DF2 made the structures and vibrations, from starts that learned potentials proposed, and r²SCAN+rVV10, optB88-vdW and RPBE are single points on those structures. optB88-vdW is close kin to rev-vdW-DF2, so their agreement shows little, and RPBE has no dispersion, so it binds large fragments too weakly. A star marks what is adsorbed. Each fragment is alone in its cell on a clean face, where a film that grows is crowded and rough. Energies are electronic, with no zero-point energy unless they say so. The slab is Mo24Si60, with its lowest 48 atoms held, in a cell of 1.24 nm² by 25 Å, with a dipole correction. Its k-mesh is 2×2 shifted for structures and 3×3 for energies, which are extrapolated from a Gaussian smearing of 0.2 eV. Each energy had a search for lower electronic states. rev-vdW-DF2's also tested for a magnet, and the other methods have spin only where it found one. Free molecules and solids were relaxed in rev-vdW-DF2 too, in cells and meshes of their own, and each method has one cutoff for them and the slab. Atoms count as bonded within 1.22 times the sum of their covalent radii plus 0.1 Å, and hollows of different stacking aren't told apart. Wavenumbers are with the slab held still, so by the reduced mass the stretch of a bond to one of its atoms is too low, by up to about half where that atom is much the lighter.", "search": "The learned potential PET-MAD relaxed 112 starts, which were made by docking it at random sites. It then tried 96 changes to the lowest. Another learned potential relaxed 144 more starts. DFT relaxed 5 of the proposed structures.", "known_errors": ["Against 9 binding energies of H, O and small molecules on Ru, Rh and Ir, derived from measurements, the mean absolute error was 0.33 eV (29% of the mean size) in rev-vdW-DF2, 0.49 (43%) in r²SCAN+rVV10, 0.33 (29%) in optB88-vdW and 0.29 (25%) in RPBE. In rev-vdW-DF2, all of them were too strong. RPBE's error is mostly that of NH₃ and two alkanes, which it binds too weakly or not at all. In rev-vdW-DF2, 7 differences between them of over 0.2 eV (0.61 on average) were 25% off, and 100% had the right sign. So rev-vdW-DF2 missed our pass mark (0.2 eV and 25%, with differences under 50% off and 85% right in sign). Trends between faces are barely tested. No measured case had a halogen, a precursor or a large ligand, or was on Mo or a compound.", "A random 75 early fragments were searched again, about three times as hard and from another seed. In rev-vdW-DF2 that found a state over 0.1 eV lower (3% of a mean formation energy) in 6 of them, by at most 0.8 eV. The larger ones among them had had about 50 to 65 starts on PET-MAD, where later ones have 112."], "first_starts_that_became_something_else_on_PET-MAD": {"[CH]12[CH]3[CH]4[CH]5[CH]1[Si]2345*": 8, "[CH]1[CH][CH]2[Si][CH]2[CH]1*": 6, "(Cp)* + Si*": 6, "[CH]1[CH][CH]2[CH]3[CH]1[Si]23*": 4, "others": 4}, "formation_energy_eV": {"reaction": "SiH4(g) + 5 CH4(g) → cyclo[CH(Si)CHCHCHCH]* + 9.5 H2(g)", "rev-vdW-DF2": 4.81, "r²SCAN+rVV10": 5.6, "optB88-vdW": 4.98, "RPBE": 6.45, "range": "1.64 eV, 30% of their mean size (0.79 eV without RPBE)", "signs": "agree"}, "in_rev-vdW-DF2": {"bonded": "Si to 2 Mo and 5 Si; C to 1 Si (×2)", "bonds_to_the_slab_Å": {"Si1–Si(s)": [2.33, 2.36, 2.66, 2.67, 2.78], "Si1–Mo(s)": [2.73, 2.73], "C4–Si(s)": [2.08], "C10–Si(s)": [2.08]}, "own_bonds_Å": {"Si1–C2": 1.88, "C2–C4": 1.56, "C4–C6": 1.49, "C6–C8": 1.36, "C2–C10": 1.56, "C8–C10": 1.49}, "bader_charge_e": -0.99, "bader_charges_e": {"Si1": 0.49, "C2": -0.63, "C4": -0.46, "C6": -0.05, "C8": -0.05, "C10": -0.46}, "work_function_eV": {"clean": 4.58, "with_it": 4.05}, "d_band_centre_of_the_bonded_atoms_when_clean_eV": -0.28, "largest_move_of_a_slab_atom_Å": 0.41, "wavenumbers_cm-1": "128 141 200 217 223 271 297 347 497 586 683 735 755 763 847 876 912 955 985 997 999 1038 1098 1130 1210 1215 1325 1532 2958 2961 2989 3082 3100", "poses_and_their_eV_above_it_on_the_structures_mesh": [["Si to 2 Mo and 5 Si; C to 1 Si (×2)", 0.0], ["Si to 1 Mo and 2 Si; C to 1 Si (×2)", 0.15], ["Si to 1 Mo and 4 Si; C to 1 Si (×2)", 0.24], ["Si to 1 Mo and 2 Si; C to 1 Si (×2)", 0.39], ["Si to 1 Mo and 2 Si; C to 1 Si", 0.43]], "structure_Å": "Si1 0.00 0.00 0.32; C2 -0.48 -0.48 2.08; H3 0.08 0.08 2.85; C4 -2.02 -0.23 2.12; H5 -2.33 0.49 2.89; C6 -2.56 -1.60 2.31; H7 -3.63 -1.81 2.39; C8 -1.60 -2.56 2.31; H9 -1.80 -3.63 2.39; C10 -0.23 -2.02 2.12; H11 0.50 -2.32 2.89; Si(s) -0.22 -0.22 -1.99; Mo(s) -0.96 2.13 -1.09; Mo(s) 2.13 -0.97 -1.09; Si(s) 1.58 1.56 -0.48; Si(s) -1.86 -1.88 -0.56; Si(s) -2.61 0.53 0.28; Si(s) 0.54 -2.61 0.29"}, "run_times": ["a search for a fragment's poses with the learned potential PET-MAD (95 atoms): 851 s on 16 vCPUs (AMD EPYC).", "relaxations with a learned potential, and not DFT (95 atoms): 24 s on one shared H100.", "rev-vdW-DF2 relaxation of a slab, 6 runs (84 to 95 atoms): 23 to 176 s each on 16 vCPUs (AMD EPYC, Intel Xeon).", "rev-vdW-DF2 single point on a slab, with a search for lower electronic states, 3 runs (84 to 95 atoms): 16 to 324 s each on 16 vCPUs (AMD EPYC, Intel Xeon).", "r²SCAN+rVV10 single point on a slab, with a search for lower electronic states, 2 runs (84 to 95 atoms): 92 to 392 s each on 16 vCPUs (AMD EPYC, Intel Xeon).", "optB88-vdW single point on a slab, with a search for lower electronic states, 2 runs (84 to 95 atoms): 29 to 43 s each on 16 vCPUs (AMD EPYC).", "RPBE single point on a slab, with a search for lower electronic states, 2 runs (84 to 95 atoms): 41 to 47 s each on 16 vCPUs (AMD EPYC, Intel Xeon).", "rev-vdW-DF2 force constants of an adsorbate by finite differences in the DFT code, 2 runs (95 atoms): 428 to 455 s each on 16 vCPUs (AMD EPYC)."]}